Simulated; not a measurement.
{"formula": "ZrSiS", "space_group": "P4/nmm", "property": "the optical frequencies, with the atoms that move in each", "method": {"name": "lattice dynamics at Γ, starting from the crystal as relaxed in PBE", "program": "our DFT code", "run_in": "PBE", "as_run": ["Our DFT code calculated the vibrations at Γ by perturbation theory in PBE, for the relaxed crystal."], "in_general": "The harmonic frequencies at the zone centre of the primitive cell are calculated in the ground state's own method and magnetic order, for a metal or an insulator. They leave out the longitudinal shift, anharmonicity and the rest of the zone, so they can't show that a crystal is stable. Against 15 or more crystals' measurements, r²SCAN's and HSE06's highest frequency was typically 2 or 3% off, more if soft. Our DFT code gives the force constants, or VASP the forces on displaced atoms, from which our own scripts take them. The scripts impose the crystal's symmetry and the acoustic sum rule, and find the modes."}, "notes": ["Our DFT code calculated the vibrations at Γ by perturbation theory in PBE, for the relaxed crystal."], "structure": {"origin_choice": 2, "cell": {"a": 3.551, "c": 8.153}, "sites": [["Zr", "2c", 0.25, 0.25, 0.2687], ["Si", "2a", 0.75, 0.25, 0], ["S", "2c", 0.25, 0.25, 0.6222]], "relaxed_in": "PBE", "starting_structure": "a measured one from the Crystallography Open Database"}, "values": {"lowest_optical_vibration_at_Γ_in_cm⁻¹": 129, "highest_vibration_at_Γ_without_the_longitudinal_shift_in_cm⁻¹": 339}, "notes_on_the_results": {"notes": ["Optical vibrations at Γ in cm⁻¹, each with the element that has the largest share of its kinetic energy: 129 (×2, 84% Zr), 188 (78% Zr), 190 (×2, 78% Si), 258 (79% S), 273 (×2, 63% S), 288 (78% S), 300 (100% Si), 305 (×2, 76% S), 335 (76% Si), 339 (×2, 87% Si).", "Each element's frequency in cm⁻¹, if one of its atoms moved in every primitive cell, all in step, with the other atoms held, as a root mean square over sites and directions: Zr 182, Si 278 and S 257. That leaves out the forces between an atom and its own copies, the nearest 3.6 Å away, so an atom that moved alone could be far faster. The root mean square of all the frequencies at Γ, with the three acoustic ones as zero, is 243 cm⁻¹."]}, "run_times": {"this_calculation": ["Our DFT code, PBE DFPT Γ-point phonons with their ground state (6 atoms, 800 k-points): 85 s on 16 vCPUs (Intel Xeon)."]}}